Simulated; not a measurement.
{"formula": "SrClF", "space_group": "P4/nmm", "property": "point defect", "of": {"defect": "interstitial H"}, "method": {"name": "r²SCAN supercell at one k-point, searched from several starting structures in PBEsol, relaxed in VASP, given its energies by single points in our DFT code, corrected for its size, and set against HSE06's band edges", "program": "VASP 6.6.1 for the supercells' structures, with our DFT code for their energies, our DFT code for the band edges and the permittivity, and pydefect 0.10.1 for the correction", "known_error": "Hydrogen's levels were 0.07 eV from measured ones on average in eight semiconductors, though in wide gaps it came out deep where a shallow state is also seen; formation energies were 0.5 eV off for Schottky and Frenkel pairs, nearly all in halides, and a like calculation of neutral oxygen vacancies was 0.8 eV off. All those tests but the oxygen vacancies' had VASP's energies for the supercells, and not our DFT code's. The cells weren't relaxed again in our DFT code, which would usually change the energies only slightly. A capture's relaxation and emission peak are more sensitive to that."}, "notes": ["Charges from +1 to −1 were calculated, in a supercell of 48 atoms whose images lie 10.8 Å apart. There, at one mean-value k-point, away from Γ, VASP relaxed eleven defect structures with PBEsol, and then, with r²SCAN, the best at each charge that the defect held. A relaxation stops, often at its first step in the second functional, once it is predicted to gain under 4 meV more in the first or 8 meV in the second, and that gain is counted. One that runs out of steps may have up to 50 meV left. The size correction (after Kumagai and Oba) uses a static permittivity of 8.1.", "Only its likeliest places were calculated, so a lower one may have been missed. Only the nearest neighbours are listed, so longer bonds may be left out. HSE06 often makes so wide a gap too narrow, by a few tenths of an eV or, in the widest, by over 2 eV, so levels may lie further from one edge or both than is given, and one just inside the true gap may be missed. The edges' error also passes into the formation energies of charged states, and of those with a shallow or localised carrier.", "The remaining notes are on the crystal's structure and ground state.", "The gap of a halide in r²SCAN is typically 25 to 35% too narrow, by our tests."], "structure": {"origin_choice": 2, "cell": {"a": 4.124, "c": 6.98}, "sites": [["Sr", "2c", 0.25, 0.25, 0.2002], ["Cl", "2c", 0.25, 0.25, 0.6453], ["F", "2a", 0.75, 0.25, 0]], "relaxed_in": "r²SCAN", "starting_structure": "a measured one from the Crystallography Open Database"}, "values": {"host_band_gap_eV": 7.37, "stable_charges": [1, -1], "further_charges_may_be_stable": true, "transition_levels": [{"charges": "+1/-1", "above_valence_band_eV": 4.52, "below_conduction_band_eV": 2.85}], "formation_energy_with_fermi_level_at_valence_band_top_eV": {"+1": -1.2, "0": 3.33, "-1": 7.83}, "formation_energy_with_fermi_level_in_mid_gap_eV": 2.48, "growth_for_these_energies": {"favours_the_defect": "most", "chemical_potentials_from_elements_at_0_K_eV": {"H": -0.71}, "in_equilibrium_with": ["H₂ gas at 1000 K and 1 bar"]}, "capture_of_a_carrier": {"charge_before": -1, "captures": "hole", "zero_phonon_line_eV": 4.5, "relaxation_energy_eV": 1.48, "mean_phonon_energy_meV": 40, "huang_rhys_factor": 37.3, "classical_barrier_to_nonradiative_capture_eV": 1.54, "emission_peak_if_radiative_eV": 3.02, "emission_width_at_300_K_eV": 0.71}}, "ground_state": {"method": "r²SCAN", "program": "our DFT code", "energy_above_hull_meV_per_atom": 0, "magnetic_order": "none"}, "notes_on_the_results": {"notes": ["Aligned by the mean electrostatic potential, HSE06's valence-band top lies 0.60 eV below r²SCAN's, and its conduction-band bottom 0.26 eV above r²SCAN's, whose gap is 6.51 eV with the supercell's settings. Unless it is said below, a deep level stays put while those edges move, so its depth changes by that edge's shift.", "The formation energies and levels are from single points in our DFT code with r²SCAN, at the same k-point, on the structures that VASP relaxed: the perfect cell's and the defect's at charges of +1, 0 and −1. The elements' energies are our DFT code's too, as the chemical potentials are. The structures, the spins, the orbitals that decide which states count and the relaxation that follows a capture are VASP's. So are r²SCAN's own gap and band edges above, and the energy by which the perfect crystal traps a carrier, which therefore compares only roughly with the energies here.", "The level (+1/−1) takes more than one electron at once, but there the charge 0 lies 0.01 eV higher, so near that a negative U isn't shown.", "At a charge of +1, it has 2 F at 1.14 Å. At a charge of −1, it has 2 Sr at 2.28 Å and 2 Cl at 2.55 Å.", "At a charge of −1 the defect can capture a hole from the valence-band top, which frees 4.50 eV. The atoms then move, and give 1.48 eV to phonons, so the emission peaks at 3.02 eV. Of that relaxation, 0.48 eV is the correction for the cell's size, mostly for the ions' polarisation beyond it. The motion and its forces are only those within the cell. By the forces that set off that motion, the phonons' mean energy is 40 meV, and so the Huang–Rhys factor is 37. That makes the band 0.57 eV wide at half its height in the cold, and 0.71 eV at 300 K. The two states' parabolas cross 1.5 eV up, which is the classical barrier to capture without light. Any error in HSE06's gap passes into these energies. This capture is at the level (0/−1), 4.50 eV above the valence-band top and 2.86 eV below the conduction-band bottom. That isn't among the levels above, since the state at a charge of 0 misses being stable by 0.01 eV where it comes nearest. In that state, with one unpaired electron and 60% of the atoms' spin on one H, it has 4 Cl at 2.30 to 2.58 Å and 2 Sr at 2.60 Å. Stiff modes rule the phonons' mean energy, so the Huang–Rhys factor is a lower bound. The hole is taken from its band's edge, though by this method it first traps itself in this crystal, by 1.19 eV, which would lower the zero-phonon line by as much. In our tests in GaN, this method's emission peaks were 0.15 to 0.9 eV too low.", "H₂ is taken as no richer than at 1000 K and 1 bar, and all else is at 0 K. Steam and hydrogen's other gaseous compounds are counted only as solids at 0 K, so in a crystal that hydrogen reduces easily the true formation energy is higher. With the Fermi level less than 1.20 eV above the valence-band top its energy is below zero, so it would form until it had pushed the Fermi level back."]}, "run_times": {"this_property": ["Our DFT code, r²SCAN single point (6 atoms, 72 k-points): 8 s on 4 vCPUs (Intel Xeon).", "Our DFT code, HSE06 single point (6 atoms, 75 k-points): 8 s on 16 vCPUs (Intel Xeon).", "Our DFT code, r²SCAN single point with band energies (6 atoms, 245 k-points, bands at 4 k-points): 9 s on 4 vCPUs (Intel Xeon).", "Our DFT code, r²SCAN DFPT Γ-point phonons, permittivity and Born charges with their ground state (6 atoms, 72 k-points, further k-points of its own for the field's response): 15 s on 4 vCPUs (AMD EPYC).", "pydefect, finite-size charge corrections, 14 runs: 2 to 4 s each on 4 vCPUs (AMD EPYC), summing to 36 s.", "Our DFT code, r²SCAN single point, 4 runs (1 k-point): from 13 s (49 atoms, charged cell) to 24 s (49 atoms, spin-polarised) on 4 vCPUs (Intel Xeon), summing to 72 s.", "Its runs, timed or not, include those on the perfect crystal, and any on an element, but not those behind its hull of competing phases."]}}